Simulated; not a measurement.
{"formula": "Sr2Ca2P2O", "space_group": "I4/mmm", "property": "effective masses", "method": {"name": "r²SCAN without spin–orbit coupling or phonons, as the bare bands' conductivity masses, averaged over each edge's carriers at 300 K", "program": "The DFT code and BoltzTraP2 26.3.1", "known_error": "In our tests against HSE06 with spin–orbit coupling, r²SCAN's mean masses were 8% off for the electrons of 12 semiconductors and 13% off for the holes of nine, which were mostly too light."}, "notes": ["A carrier's mass is the harmonic mean over directions.", "The distance to the next band is the least at one k-point, among the states within 0.1 eV of the edge.", "Coordinates of k are in the reciprocal axes of the conventional cell.", "The remaining notes are on the crystal's structure and ground state.", "The gap in r²SCAN is typically 20 to 30% too narrow, by our tests."], "structure": {"cell": {"a": 4.56, "c": 15.808}, "sites": [["Sr", "4e", 0, 0, 0.1716], ["Ca", "4c", 0, 0.5, 0], ["P", "4e", 0, 0, 0.369], ["O", "2a", 0, 0, 0]], "relaxed_in": "r²SCAN", "starting_structure": "a calculated one, made by putting other elements into a structure from the Materials Project or the Crystallography Open Database and relaxing it with the learned potential PET-OMat"}, "values": {"electron_mass_mₑ": 0.31, "electron_masses_by_direction_mₑ": {"in the ab plane": 0.23, "along c": 1.0}, "electron_density_of_states_mass_mₑ": 0.37, "effective_density_of_conduction_states_at_300_K_per_cm3": 5.5e+18, "conduction_bottom_at": "zone-boundary point k = (0, 0, 1)", "distance_to_the_next_conduction_band_eV": 1.09, "hole_mass_mₑ": 0.63, "hole_masses_by_direction_mₑ": {"in the ab plane": 0.44, "along c": 4.5}, "hole_density_of_states_mass_mₑ": 2.6, "effective_density_of_valence_states_at_300_K_per_cm3": 1.1e+20, "valence_top_at": "zone-boundary point k = (0, 0, 1)", "distance_to_the_next_valence_band_eV": 0.0}, "ground_state": {"method": "r²SCAN", "program": "dft", "energy_above_hull_meV_per_atom": 0, "magnetic_order": "none"}, "notes_on_the_results": {"notes": ["Two bands meet at the valence top."]}, "run_times": {"this_property": ["r²SCAN single point with band energies, 4 runs (7 atoms, 75 k-points): from 6 s (bands at 1 k-point) to 12 s (bands at 94 k-points) on 4 vCPUs (AMD EPYC), summing to 38 s.", "r²SCAN single point with band energies, 3 runs (7 atoms, 75 k-points): from 5 s (bands at 245 k-points) to 7 s (bands at 320 k-points) on 16 vCPUs, summing to 19 s.", "BoltzTraP2, band interpolation and Boltzmann transport (7 atoms, 4 bands, 552 irreducible k-points): 25 s on 4 vCPUs (AMD EPYC).", "Together these used 9.3 vCPU-minutes."]}}